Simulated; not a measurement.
{"formula": "Zn2AlO2N", "space_group": "Cmc2_1", "property": "vacancy", "of": {"defect": "Zn vacancy", "charge": 0}, "method": {"name": "r²SCAN supercell, relaxed in a fixed cell", "program": "dft", "known_error": "In 25 pure metals the vacancy's energy was 0.3 eV from the measured one on average and up to 1.1 eV off, and five vacancies other than O's in compounds with a gap were 0.2 to 1.1 eV too low; no alloy or metallic compound was checked, and of magnetic compounds only two oxides, whose O vacancies were 0.3 and 0.9 eV too high."}, "notes": ["It is in a supercell of 96 atoms that repeats every 11.0 Å.", "In the compound the chemical potential of Zn is at most its element's, and wherever it is lower, the vacancy costs less by as much.", "Only the neutral defect was calculated, though in a crystal with a gap a charged one may cost less.", "The remaining notes are on the crystal's structure and ground state.", "The gap of an oxide of Zn, Cd, In or tetravalent Sn in r²SCAN is often half the real one."], "caution": "Some of these results are doubtful; see the notes after them.", "structure": {"cell": {"a": 9.463, "b": 5.531, "c": 5.169}, "sites": [["Zn", "8b", 0.1594, 0.1751, 0], ["Al", "4a", 0, 0.3406, 0.4963], ["O", "8b", 0.1551, 0.1761, 0.6045], ["N", "4a", 0, 0.3548, 0.1405]], "relaxed_in": "r²SCAN", "starting_structure": "a calculated one from the Alexandria database"}, "values": {"formation_energy_with_its_atom_put_in_its_element_eV": 5.08, "the_same_with_no_atom_moved_eV": 5.87, "element_as": "hcp Zn (space group P6_3/mmc)", "change_of_net_moment_muB": 2.0}, "ground_state": {"method": "r²SCAN", "program": "dft", "energy_above_hull_meV_per_atom": 10, "magnetic_order": "none"}, "notes_on_the_results": {"notes": ["Relaxing moves the nearest atoms: 1 N by 0.20 Å outwards; 3 O by 0.20 Å outwards on average.", "The crystal's gap in r²SCAN is 2.30 eV, and the vacancy leaves 1.0 empty states in it, about 1.5 eV above the valence band, and 1.0 holes in the valence band or near it.", "Many real oxides, nitrides and halides trap a hole on one or two anions beside a cation's vacancy, and a functional without exact exchange tends to spread it. So such a vacancy's empty levels may lie much deeper in the gap, and nothing here shows that it is a shallow acceptor.", "A learned potential (PET-OMat) gave DFT its first guess, and found no other low minimum by pushing the atoms around this vacancy. Four further starting structures for DFT had a new bond between two of the vacancy's anions. Those gave no clearly lower form. Also relaxed: the same site from a starting structure with bonded anions, 1.67 eV higher (its largest move is O's 1.32 Å, its shortest new contact is N–O at 1.57 Å and its highest filled level lies about 0.3 eV above the valence band); the same site from a starting structure with bonded anions, 1.91 eV higher (its largest move is O's 1.48 Å, its shortest new contact is N–O at 1.56 Å and its highest filled level lies about 0.6 eV above the valence band)."]}, "run_times": {"this_property": ["The learned potential PET-OMat, relaxations of a supercell with a vacancy (95 atoms, 1 defect position): 49 s on 16 vCPUs (Intel Xeon).", "r²SCAN relaxation in a fixed cell, 9 runs (9 k-points): from 38 s (96 atoms, 5 steps) to 94 s (95 atoms, spin-polarised, 5 steps) on 16 vCPUs, summing to 11 min.", "r²SCAN single point, 9 runs (95 atoms, spin-polarised): from 44 s (9 k-points) to 78 s (16 k-points) on 16 vCPUs (AMD EPYC), summing to 8.2 min.", "r²SCAN single point, 2 runs (12 atoms): 11 s (72 k-points) and 12 s (128 k-points) on 4 vCPUs (AMD EPYC).", "Together these used 5.3 vCPU-hours.", "Its runs, timed or not, include those on the perfect crystal, but not any shared ones behind its element's energy."]}}